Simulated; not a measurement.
{"formula": "YAl3N4", "space_group": "Cm", "property": "dielectric response", "method": {"name": "r²SCAN perturbation theory, at 0 K", "program": "dft", "known_error": "In our tests against measurements, in r²SCAN, electronic permittivities of main-group and closed-shell compounds were typically 4% too high (65 crystals), and static ones under 20 were 4% off (85, mostly measured at room temperature)."}, "notes": ["The indices and the reflectance, at normal incidence, hold well below the gap and above the vibrations, and the polarisability is by Clausius and Mossotti's relation. A single permittivity is a mean over directions, and the single index and the reflectance follow from the mean electronic permittivity. The principal indices are listed lowest first, and the birefringence is their spread.", "Tensors have x along a and y in the plane of a and b, and a Born tensor is that of the atom at its site's listed position, with a row for each direction of the field. An element's sites are numbered in the structure's order.", "The listed frequencies are harmonic, at Γ and transverse, with each degenerate set given once. Stability away from Γ wasn't calculated.", "The static permittivity is for a cell that keeps its shape, so it leaves out any part from a piezoelectric strain.", "The remaining notes are on the crystal's structure and ground state.", "The gap in r²SCAN is typically 20 to 30% too narrow, by our tests."], "caution": "Some of these results are doubtful; see the notes after them.", "values": {"static_permittivity": 10.3, "electronic_permittivity": 5.02, "ionic_permittivity": 5.31, "refractive_index": 2.24, "principal_refractive_indices": [2.199, 2.249, 2.272], "birefringence": 0.074, "reflectance_below_the_gap": 0.146, "electronic_polarisability_Å3_per_formula_unit": 13.4, "static_permittivity_tensor": [[10.2, 0, 0.9], [0, 9.79, 0], [0.9, 0, 11.0]], "electronic_permittivity_tensor": [[4.89, 0, 0.12], [0, 5.06, 0], [0.12, 0, 5.11]], "born_charges_e": [{"site": "Y", "mean": 3.07, "tensor": [[2.87, 0, 0.14], [0, 3.2, 0], [0.11, 0, 3.14]]}, {"site": "Al1", "mean": 2.61, "tensor": [[2.61, 0, 0.06], [0, 2.61, 0], [0.05, 0, 2.61]]}, {"site": "Al2", "mean": 2.74, "tensor": [[2.8, 0, 0.07], [0, 2.63, 0], [-0.02, 0, 2.8]]}, {"site": "Al3", "mean": 2.66, "tensor": [[2.77, 0, 0.07], [0, 2.52, 0], [0.17, 0, 2.68]]}, {"site": "N1", "mean": -2.79, "tensor": [[-2.71, 0, -0.03], [0, -2.67, 0], [0.04, 0, -3.0]]}, {"site": "N2", "mean": -2.68, "tensor": [[-2.74, 0, -0.1], [0, -2.53, 0], [-0.2, 0, -2.78]]}, {"site": "N3", "mean": -2.86, "tensor": [[-2.74, 0, -0.07], [0, -3.1, 0], [0.03, 0, -2.75]]}, {"site": "N4", "mean": -2.73, "tensor": [[-2.86, 0, -0.13], [0, -2.65, 0], [-0.17, 0, -2.69]]}], "infrared_active_frequencies_cm-1": [145, 167, 179, 266, 279, 291, 392, 435, 476, 502, 516, 539, 566, 581, 603, 604, 618, 620, 651, 719, 749], "permittivity_that_each_adds": [0.07, 0.04, 0.01, 0.02, 0.0, 0.01, 0.82, 0.43, 0.1, 0.3, 0.39, 0.3, 0.19, 0.71, 0.03, 0.87, 0.13, 0.65, 0.04, 0.16, 0.06], "other_optical_frequencies_cm-1": [], "highest_polar_longitudinal_frequency_cm-1": 837}, "structure": {"cell": {"a": 11.845, "b": 3.27, "c": 5.734, "beta": 118.32}, "sites": [["Y", "2a", 0, 0, 0], ["Al", "2a", 0.236, 0, 0.8851], ["Al", "2a", 0.4981, 0, 0.4855], ["Al", "2a", 0.7509, 0, 0.4139], ["N", "2a", 0.0531, 0, 0.6809], ["N", "2a", 0.3038, 0, 0.2897], ["N", "2a", 0.5733, 0, 0.2668], ["N", "2a", 0.7878, 0, 0.784]], "relaxed_in": "r²SCAN", "starting_structure": "an ordered model of a disordered alloy, made by putting other elements into a structure from the Materials Project or the Crystallography Open Database and relaxing it with the learned potential PET-OMat"}, "ground_state": {"method": "r²SCAN", "program": "dft", "energy_above_hull_meV_per_atom": 276, "magnetic_order": "none"}, "notes_on_the_results": {"notes": ["The k-mesh may be coarse for the vibrations. It wasn't refined further, since a small error in their forces would change the static permittivity by under 4%.", "Of the 5.31 that the ions add to the mean permittivity, 0.87 comes from the vibration at 604 cm⁻¹ (kinetic energy 84% N), 0.82 from that at 392 cm⁻¹ (51% Al and 43% N) and 0.71 from that at 581 cm⁻¹ (72% N and 26% Al). The polar vibrations' mean frequency, weighted by what each adds and taken over inverse squares, is 494 cm⁻¹. That leaves out those under 167 cm⁻¹, which together add only 0.07.", "The lowest optical vibration's kinetic energy is 46% Y, 30% Al and 24% N, and the highest one's 93% N."]}, "run_times": {"this_property": ["r²SCAN DFPT Γ-point phonons, permittivity and Born charges with their ground state (8 atoms, 96 k-points, further k-points of its own for the field's response): 10 s on 16 vCPUs (AMD EPYC)."]}}